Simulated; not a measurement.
{"fragment": "Ti(CH3CH(CH3)O)4", "formula": "TiC12H28O4", "covered_by": "Cl*, 14 in the cell, or 7.7 a nm²", "face": "C54-TiSi₂(111)", "about": "Part of a network of reactions for the thermal atomic layer deposition of TiSi2 on itself. The slab was cut from the crystal at rev-vdW-DF2's lattice (a = 4.805, b = 8.267, c = 8.541 Å), and is 6.9 Å thick, with its lowest 42% of atoms held and Si outermost. In rev-vdW-DF2 it had the lowest surface energy of 26 endings of 9 low-index faces that aren't polar, each in its smallest cell, at chemical potentials midway between those of the film's equilibria with its two neighbouring solids. In rev-vdW-DF2's tests of this slab with Cl, CO and an adatom, a finer k-mesh than the energies' moved an energy of adsorption by up to 0.01 eV (1.1%), a wider cell (where the site was the same) by 0.006 eV (0.5%), and more held layers by 0.04 eV (3.5%), where the percentages are of those energies' mean size. The film is taken to be this form of the crystal, though it may grow in another, or be amorphous.", "method": "Plane-wave PAW DFT in our DFT code. rev-vdW-DF2 made the structures and vibrations, from starts that learned potentials proposed, and r²SCAN+rVV10, optB88-vdW and RPBE are single points on those structures. optB88-vdW is close kin to rev-vdW-DF2, so their agreement shows little. RPBE has no dispersion, so it binds large fragments too weakly, to the slab and to each other. A star marks what is adsorbed. Energies are electronic, with no zero-point energy unless they say so. PET-MAD ran with D3 dispersion. The slab is Ti32Si64, with its lowest 40 atoms held, in a cell of 1.82 nm² by 30 Å, with a dipole correction. Its k-mesh is 2×2 shifted for structures and 2×2 shifted for energies, which are extrapolated from a Gaussian smearing of 0.2 eV. Each energy had a search for lower electronic states. rev-vdW-DF2's also tested for a magnet, and the other methods have spin only where it found one. In a bond or a structure the slab's atoms are marked (s) and the layer's (l), and z is from the slab's highest atom under the layer alone. Atoms count as bonded within 1.22 times the sum of their covalent radii plus 0.1 Å, and hollows of different stacking aren't told apart. Wavenumbers are with the slab held still, so by the reduced mass the stretch of a bond to one of its atoms is too low, by up to about half where that atom is much the lighter. The layer is held still too, so the stretch of a heavy atom's bond to one of its light atoms can be several times too low. The layer's copies are spectators, and whatever the equation names is added to them. Every structure has that same count, which stay whole on the slab but are arranged anew, and its energy is taken against the layer alone, as its own search arranged it, which needn't be the lowest way. What is added can squeeze the spectators into the rest of a small cell, which can cost more than on a wide face at this coverage. Only a metal atom that is added, bare or in a complex, may bond to spectators, and not if one of its ligands is their like. Any other bond to one counts as another species, and so as another step. Whether such a layer would form, or last at a process's temperature, isn't tested here.", "the_layer_alone_in_rev-vdW-DF2": {"copies_by_their_bonds": {"Cl to 1 Si and 1 Ti": 7, "Cl to 1 Si": 5, "Cl to 2 Ti": 1, "Cl to 1 Si and 2 Ti": 1}, "it_rebuilds_the_face": "It moves atoms of the slab by up to about 1.2 Å."}, "known_errors": ["Against 9 binding energies of H, O and small molecules on Ru, Rh and Ir, derived from measurements, the mean absolute error was 0.33 eV (29% of the mean size) in rev-vdW-DF2, 0.49 (43%) in r²SCAN+rVV10, 0.33 (29%) in optB88-vdW and 0.29 (25%) in RPBE. In rev-vdW-DF2, all of them were too strong. RPBE's error is mostly that of NH₃ and two alkanes, which it binds too weakly or not at all. In rev-vdW-DF2, 7 differences between them of over 0.2 eV (0.61 on average) were 25% off, and 100% had the right sign. So rev-vdW-DF2 missed our pass mark (0.2 eV and 25%, with differences under 50% off and 85% right in sign). Trends between faces are barely tested. No measured case had a halogen, a precursor or a large ligand, or was on Mo or a compound.", "In all 26 whole reactions that were checked against tabulated enthalpies (of metal halides, carbonyls and RuO₄), all four methods put the way from the gaseous precursor to the film too far uphill, by a mean 1.6 to 1.9 eV a molecule (47% to 57% of the mean size). Their spread doesn't show this error, and how it's shared among the steps is unknown.", "That check is of clean faces. Among spectators only two values were checked, water's binding among O on Ru and CO's barrier to burning among O on Rh (with 0.44 of a layer, against the measured 0.5), and the mean absolute error was 0.18 eV (20% of the mean size) in rev-vdW-DF2, 0.33 (37%) in r²SCAN+rVV10, 0.18 (21%) in optB88-vdW and 0.27 (30%) in RPBE. These are too few for a pass.", "A lower arrangement may exist. A fragment that is no step's reactant has seldom had such a start.", "Of 161 random states and tops on covered faces, a search twice as long from another seed found one lower by over 0.1 eV for 29 (18%), by 1.12 eV at most, and only a higher one for 25. It found one for 1 of the 2 that had none.", "In 14 random cases with no spin in the narrower cells, VASP's r²SCAN+rVV10 gave the saddles' heights over their two ends within 0.008 eV of this program's on average (1.0% of their mean size), and 0.04 eV at worst."], "search": "The learned potential PET-MAD relaxed 112 starts, and then 96 changes to the lowest. The starts brought the free molecule down onto the layer or into a hole in it, or took its poses from the clean face, so a lower form may lie behind a barrier. One more had DFT's state on the clean face, held while the spectators settled. Some were set aside, as one of the slab's atoms left its site (7 starts); it broke up (2 starts). Another learned potential relaxed the lowest again. DFT relaxed 6 of the proposed structures.", "reaction": "Ti(CH3CH(CH3)O)4(g) → Ti(CH3CH(CH3)O)4*", "its_energy_eV": {"covered": {"rev-vdW-DF2": -0.78, "r²SCAN+rVV10": -0.79, "optB88-vdW": -1.08, "RPBE": 0.35, "range": "1.43 eV, 191% of their mean size (0.30 eV without RPBE)", "signs": "differ, but only by RPBE's"}, "clean": {"rev-vdW-DF2": -1.92, "r²SCAN+rVV10": -2.08, "optB88-vdW": -2.16, "RPBE": 0.31}}, "rise_from_the_clean_face_eV": {"rev-vdW-DF2": 1.14, "r²SCAN+rVV10": 1.28, "optB88-vdW": 1.08, "RPBE": 0.04, "range": "1.24 eV, 140% of their mean size (0.20 eV without RPBE)", "signs": "agree"}, "in_rev-vdW-DF2": {"bonded": "it lies clear of the slab", "bonded_on_the_clean_face": "Ti to 2 Si and 1 Ti; O to 1 Si (×2)", "bonds_to_the_slab_Å": "none, and the nearest contact is 3.53 Å", "own_bonds_Å": {"C2–C6": 1.52, "C6–C8": 1.52, "Ti1–O12": 1.82, "C6–O12": 1.42, "C13–C17": 1.53, "C17–C19": 1.52, "Ti1–O23": 1.8, "C17–O23": 1.42, "C24–C28": 1.53, "C28–C30": 1.52, "Ti1–O34": 1.81, "C28–O34": 1.41, "C35–C39": 1.53, "C39–C41": 1.53, "Ti1–O45": 1.82, "C39–O45": 1.42}, "bader_charge_e": 0.01, "bader_charges_e": {"Ti1": 2.17, "C2": 0.03, "C6": 0.53, "C8": 0.03, "O12": -1.09, "C13": 0.02, "C17": 0.54, "C19": 0.03, "O23": -1.11, "C24": 0.02, "C28": 0.55, "C30": 0.02, "O34": -1.12, "C35": 0.02, "C39": 0.55, "C41": 0.02, "O45": -1.11}, "work_function_eV": {"the_layer_alone": 5.36, "with_it": 5.5}, "wavenumbers_cm-1": "17 21 24 30 33 35 41 44 48 51 54 56 64 68 70 79 80 81 147 151 187 196 211 223 225 237 240 260 267 270 275 298 325 345 357 409 412 419 428 439 444 462 475 540 588 605 633 831 837 844 845 895 897 898 899 911 912 913 914 980 984 994 1012 1102 1108 1113 1113 1114 1115 1117 1140 1145 1146 1150 1160 1305 1310 1311 1311 1312 1313 1314 1317 1338 1339 1340 1343 1355 1357 1357 1360 1424 1424 1425 1427 1428 1431 1431 1434 1435 1438 1438 1440 1449 1452 1453 1457 2830 2856 2875 2881 2931 2935 2935 2936 2939 2942 2944 2948 2998 3003 3004 3005 3010 3012 3012 3014 3014 3016 3016 3017 3019 3019 3021 3023", "to_the_nearest_spectators_Å": ["H33–Cl(l) 2.93", "H22–Cl(l) 2.99", "H37–Cl(l) 3.00"], "structure_Å": "Ti1 0.00 0.00 5.60; C2 -2.08 -1.84 8.65; H3 -2.03 -2.70 7.96; H4 -1.27 -1.94 9.39; H5 -3.04 -1.86 9.17; C6 -1.91 -0.53 7.88; H7 -2.73 -0.45 7.14; C8 -1.95 0.69 8.79; H9 -1.81 1.61 8.21; H10 -1.15 0.62 9.54; H11 -2.92 0.75 9.32; O12 -0.67 -0.56 7.19; C13 -1.10 3.57 3.87; H14 -0.21 3.33 3.27; H15 -1.79 4.15 3.25; H16 -0.78 4.19 4.73; C17 -1.77 2.29 4.36; H18 -2.08 1.68 3.49; C19 -2.99 2.57 5.23; H20 -2.69 3.14 6.12; H21 -3.45 1.63 5.56; H22 -3.73 3.15 4.68; O23 -0.83 1.53 5.11; C24 0.10 -3.60 4.26; H25 0.07 -3.68 5.35; H26 1.13 -3.41 3.95; H27 -0.23 -4.56 3.82; C28 -0.82 -2.46 3.80; H29 -0.77 -2.38 2.69; C30 -2.27 -2.68 4.21; H31 -2.34 -2.77 5.30; H32 -2.66 -3.61 3.75; H33 -2.89 -1.84 3.88; O34 -0.35 -1.24 4.32; C35 3.41 -0.48 4.15; H36 3.50 -1.45 4.66; H37 2.66 -0.56 3.36; H38 4.38 -0.24 3.69; C39 3.00 0.61 5.15; H40 3.77 0.66 5.95; C41 2.87 1.98 4.50; H42 3.84 2.30 4.06; H43 2.56 2.73 5.24; H44 2.12 1.95 3.69; O45 1.79 0.24 5.78; Cl(l) -4.31 -0.25 1.87; Cl(l) -4.42 3.22 1.77; Cl(l) 2.08 -2.53 1.17"}, "notes": ["Ti(CH3CH(CH3)O)4* is bound differently on the clean face (Ti to 2 Si and 1 Ti; O to 1 Si (×2)), so the two faces' values are of unlike states."], "doubts": ["Some of these results are doubtful; see the notes after them."], "notes_on_the_results": {"doubts": ["Ti(CH3CH(CH3)O)4*, with the layer, moves an atom of the slab by about 1.23 Å, so it doesn't simply lie on the face as that was cut.", "In rev-vdW-DF2 2 of 6 starts of Ti(CH3CH(CH3)O)4* didn't stay as they were. The lowest of those moved an atom of the surface by 1.9 Å, 0.24 eV below the given state, which may be short-lived."]}, "run_times": ["a search for a fragment's layers with the learned potential PET-MAD (128 atoms): 3,250 s on 16 vCPUs (AMD EPYC).", "anneals by molecular dynamics, and relaxations with a learned potential, and not DFT (110 atoms): 47 s on one shared H100.", "relaxations with a learned potential, and not DFT, 2 runs (110 to 155 atoms): 1 to 2 s each on one shared H100.", "rev-vdW-DF2 relaxation of a slab in our DFT code, 10 runs (110 to 155 atoms): 120 to 2,608 s each on 16 vCPUs (AMD EPYC, Intel Xeon).", "rev-vdW-DF2 single point on a slab in our DFT code, with a search for lower electronic states, 8 runs (110 to 155 atoms): 32 to 623 s each on 16 vCPUs (AMD EPYC, Intel Xeon).", "a search for a fragment's poses with the learned potential PET-MAD (141 atoms): 2,427 s on 16 vCPUs (Intel Xeon).", "a search for a fragment's poses among spectators with the learned potential PET-MAD (155 atoms): 3,846 s on 16 vCPUs (AMD EPYC).", "a search for spectators' places around a held fragment with the learned potential PET-MAD (155 atoms): 321 s on 16 vCPUs (AMD EPYC).", "r²SCAN+rVV10 single point on a slab in our DFT code, with a search for lower electronic states, 4 runs (110 to 155 atoms): 109 to 285 s each on 16 vCPUs (AMD EPYC, Intel Xeon).", "optB88-vdW single point on a slab in our DFT code, with a search for lower electronic states, 4 runs (110 to 155 atoms): 54 to 109 s each on 16 vCPUs (AMD EPYC, Intel Xeon).", "RPBE single point on a slab in our DFT code, with a search for lower electronic states, 4 runs (110 to 155 atoms): 37 to 101 s each on 16 vCPUs (AMD EPYC, Intel Xeon).", "rev-vdW-DF2 force constants of an adsorbate by finite differences in our DFT code, 8 runs (155 atoms): 931 to 2,255 s each on 16 vCPUs (AMD EPYC, Intel Xeon).", "rev-vdW-DF2 relaxation with a molecule's height held in our DFT code, with the learned potential PET-MAD choosing the steps, 2 runs (155 atoms): 683 to 722 s each on 16 vCPUs (Intel Xeon)."]}